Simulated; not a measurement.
{"formula": "In7GaO12", "space_group": "C2/c", "property": "orbital make-up of the electronic states", "method": {"name": "r²SCAN, with Löwdin's projections of the states", "program": "our DFT code", "known_error": "In our tests on 61 crystals, our DFT code and VASP agreed within 0.05 eV on a centre and 1 point on a share nine times in ten, but another choice of orbitals often changes a share by 10 to 60% of itself, and typically moves a centre by 0.1 eV, or by 0.3 for an early metal's d and 0.7 for a metal's p."}, "notes": ["Our DFT code projects the states on free atoms' orbitals, made orthogonal by Löwdin's method, and our own script averages over energy, so counts and shares are approximate.", "A shell's centre is the mean energy of the middle 80% of its filled states, over all its element's atoms, and its marks are the means around their 10% and 90% points. Its count includes its share of the bonds, so a formally empty shell has one too.", "What a shell has below the lowest energy that is counted, as in the 2s bands of N, O and F, is left out, so its count can be short.", "Energies are from the valence-band top, and states are counted down to −12 eV, or −17 for In 5s and Ga 4s. A shell may have gaps between its marks, so its centre is a mean and needn't be a level. Weight in a distant band can pull a mark far out, and the centre too.", "The shares of the highest filled and the lowest empty state are means over any states that are degenerate with them. Those within 0.3 eV can differ, since a flatter band nearby can outweigh that state.", "The rest of the states lies in shells that aren't named, such as most elements' outer s, or in no orbital, as between the atoms.", "These states are calculated without spin–orbit coupling, which would split In 5p.", "The remaining notes are on the crystal's structure and ground state.", "The gap of an oxide of Zn, Cd, In or tetravalent Sn in r²SCAN is often half the real one."], "structure": {"cell": {"a": 14.171, "b": 10.045, "c": 10.043, "beta": 134.84}, "sites": [["In", "4a", 0, 0, 0], ["In", "4e", 0, 0.2204, 0.25], ["In", "4e", 0, 0.7093, 0.25], ["In", "8f", 0.2148, 0.2512, 0.7178], ["In", "8f", 0.2446, 0.4973, 0.5299], ["Ga", "4b", 0, 0.5, 0], ["O", "8f", 0.0841, 0.3729, 0.4545], ["O", "8f", 0.098, 0.1341, 0.7419], ["O", "8f", 0.1269, 0.3665, 0.0392], ["O", "8f", 0.1336, 0.4155, 0.7617], ["O", "8f", 0.1346, 0.1396, 0.2293], ["O", "8f", 0.1398, 0.0983, 0.5065]], "relaxed_in": "r²SCAN", "starting_structure": "an ordered model of a disordered alloy, made by putting other elements into a structure from the Materials Project or the Crystallography Open Database and relaxing it with the learned potential PET-OMat"}, "values": {"filled_shells": {"In 5s": {"electrons_per_atom": 0.5, "centre_eV": -4.56, "lower_mark_eV": -5.4, "upper_mark_eV": -2.9}, "In 5p": {"electrons_per_atom": 0.7, "centre_eV": -2.77, "lower_mark_eV": -4.4, "upper_mark_eV": -1.2}, "Ga 4s": {"electrons_per_atom": 0.5, "centre_eV": -5.27, "lower_mark_eV": -5.8, "upper_mark_eV": -3.4}, "Ga 4p": {"electrons_per_atom": 0.8, "centre_eV": -2.99, "lower_mark_eV": -4.6, "upper_mark_eV": -1.4}, "O 2p": {"electrons_per_atom": 4.9, "centre_eV": -2.0, "lower_mark_eV": -4.6, "upper_mark_eV": -0.3}}, "shares_within_0.3_eV_of_the_valence_band_top_percent": {"O 2p": 95, "the rest": 4}, "shares_within_0.3_eV_of_the_conduction_band_bottom_percent": {"In 5s": 55, "O 2p": 7, "Ga 4s": 6, "In 5p": 4, "the rest": 28}, "shares_of_the_highest_filled_state_percent": {"O 2p": 96, "the rest": 4}, "shares_of_the_lowest_empty_state_percent": {"In 5s": 61, "Ga 4s": 7, "In 5p": 1, "O 2p": 1, "the rest": 29}}, "ground_state": {"method": "r²SCAN", "program": "our DFT code", "energy_above_hull_meV_per_atom": 19, "magnetic_order": "none"}, "run_times": {"this_property": ["Our DFT code, r²SCAN single point with density of states (40 atoms, 4×4×4 k-mesh, 8×8×8 k-mesh for the density of states): 2.0 min on 16 vCPUs (AMD EPYC)."]}}